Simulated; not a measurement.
{"formula": "Na3(HSO4)(SO4)", "space_group": "P2_1/c", "property": "refractive index and optical absorption", "method": {"name": "r²SCAN by independent particles, moved to HSE06's gap, without excitons, local fields, phonons or spin–orbit coupling", "program": "dft", "known_error": "In our tests on 54 crystals with direct gaps over 1.2 eV, it missed the refractive index measured below the gap by 3% on average, while Abbe numbers were about a quarter too high, and absorption near the edge was often only half the measured."}, "notes": ["The onsets share the error of HSE06's gap. In our tests on 19 crystals other than halides to which it gave over 6 eV, HSE06 missed the measured gap, mostly an edge of absorption, by 0.65 eV on average, and was usually too narrow.", "The remaining notes are on the crystal's structure and ground state.", "The gap in r²SCAN is typically 20 to 30% too narrow, by our tests."], "structure": {"cell": {"a": 8.673, "b": 9.616, "c": 9.081, "beta": 108.7}, "sites": [["Na", "2a", 0, 0, 0], ["Na", "2d", 0.5, 0, 0.5], ["Na", "4e", 0.1129, 0.1556, 0.3715], ["Na", "4e", 0.2354, 0.0029, 0.7734], ["H", "4e", 0.3993, 0.7326, 0.3817], ["S", "4e", 0.1351, 0.679, 0.9043], ["S", "4e", 0.3593, 0.1922, 0.1424], ["O", "4e", 0.0361, 0.5923, 0.7734], ["O", "4e", 0.09, 0.673, 0.3733], ["O", "4e", 0.1125, 0.6326, 0.05], ["O", "4e", 0.2441, 0.1254, 0.006], ["O", "4e", 0.3108, 0.6626, 0.9187], ["O", "4e", 0.3402, 0.1426, 0.2869], ["O", "4e", 0.3474, 0.1555, 0.6268], ["O", "4e", 0.4668, 0.6496, 0.3534]], "relaxed_in": "r²SCAN", "starting_structure": "a measured one from the Crystallography Open Database"}, "values": {"refractive_index_at_long_wavelengths": 1.49, "electronic_permittivity": 2.22, "refractive_index_at_589_nm": 1.5, "refractive_index_at_589_nm_by_polarisation": {"at 47° from c": 1.49, "at 28° from a": 1.5, "along b": 1.5}, "birefringence_at_long_wavelengths": 0.011, "birefringence_at_589_nm": 0.012, "abbe_number": 85, "onset_of_direct_absorption_at_1_per_μm_eV": 8.71, "onset_above_band_gap_eV": 1.53, "onset_of_direct_absorption_at_10_per_μm_eV": 9.53, "direct_absorption_at_589_nm_per_μm": 0, "efficiency_of_an_ideal_solar_cell_0.5_μm_thick_by_direct_absorption_percent": 0.0}, "measured": ["Measured: refractive index 1.479 (at 589 nm, greatest principal value).", "Measured: refractive index 1.459 (at 589 nm, least principal value)."], "ground_state": {"method": "r²SCAN", "program": "dft", "energy_above_hull_meV_per_atom": 0, "magnetic_order": "none"}, "notes_on_the_results": {"notes": ["Every transition is moved up by 1.16 eV, which makes the least direct gap 7.18 eV, as in HSE06. That is also its band gap.", "The transition across r²SCAN's least direct gap, at Γ, is forbidden or nearly so: its Kane energy 2|p|²/m is under 0.01 eV. The first transition at that point whose mean Kane energy is 1 eV or more lies 1.83 eV higher.", "Direct absorption that is under 1 per μm, but can still matter in a thick piece, begins at the least direct gap of 7.18 eV.", "Some polarisation reaches 1 per μm at 8.53 eV, and at 8.99 eV all of them do, a spread of 0.45 eV. The first polarisation lies nearly perpendicular to the ab plane and the last along a, 84° apart.", "Up to 14 eV, the mean ε₂, smoothed by 0.1 eV, has a peak of 3.1 at 11.5 eV."]}, "run_times": {"this_property": ["HSE06 single point with band energies (56 atoms, 8 k-points, bands at 4 k-points): 37 s on 32 vCPUs (AMD EPYC).", "r²SCAN single point with independent-particle optics (56 atoms, 24 k-points, 344 bands, k·p interpolation between the k-points): 68 s on 16 vCPUs (AMD EPYC).", "r²SCAN single point with independent-particle optics (56 atoms, 24 k-points, 1 k-point for the optics, 110 empty bands): 28 s on 16 vCPUs (AMD EPYC).", "Together these used 45 vCPU-minutes."]}}